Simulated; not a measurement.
{"material": "amorphous Ta₆₈Ge₂₄Te₈ oxide", "family": "optical oxide films and glasses", "design": {"base": "Ta", "second": "Ge", "second_percent": 24, "third": "Te", "third_percent": 8, "fourth": null, "fourth_percent": 0}, "nominal_atomic_percent": {"Ge": 7.19, "O": 70.06, "Ta": 20.36, "Te": 2.4}, "method": "One cell of this glass, which learned potentials quenched from the melt and DFT then relaxed. One cell's values scatter about the glass's. Springs kept the hot anions from pairing. So fast a quench leaves more disorder than a real glass has, and the composition may really crystallise or unmix. VASP then calculated the cells in r²SCAN+rVV10 at one k-point, without spin. A cell counts as relaxed if no force is over 0.15 eV/Å. A learned potential proposes how the ions follow a strain or a field, and directions in which it slides are pinned. That can leave one cell's modulus a fifth too high. The moduli are Voigt's averages, an upper bound. Neighbours are counted within 1.32 times the cation's usual distance to its three nearest anions, and their means are over the cations. The mean bond length averages each kind of bond's median. The formation energy is from the elements' crystals and molecules, whose runs had their own cutoff and k-meshes, with no correction. The electrons' responses are plain r²SCAN's. The spectrum is of independent electrons on a finer mesh, with the empty bands raised by HSE06's shift. Tauc's line is fitted where α is 30,000 to 200,000 per cm, and no gap is given where it ends well below the cells' lowest transitions. The index is at 633 nm, from ε∞ in a finite field, with that spectrum's dispersion.", "check_against_measurements": {"summary": "Against measurements on dense films and bulk glasses of oxides and oxynitrides, this method's mean error, and its root-mean-square error in a change, were: density 1% low and 5% (45 cases); Young's modulus 18% low and 21% (29 cases); index 1% high and 3% (34 cases); dielectric constant κ 3% low and 37% (76 cases); Tauc gap 13% low and 23% (31 cases, and 1 with no value). Over amorphous materials of all sorts, they were 1% high and 2% for 50 bond lengths, and 1% high and 13% for 53 coordination numbers. No formation energy or thermal conductivity was compared.", "properties": {"density": {"bar": "met", "least_change_taken_as_resolved": "12%"}, "Young's modulus": {"bar": "missed, with an error in a change of 21% (23% among films), against a bar of 11% and 64% for predicting no change", "least_change_taken_as_resolved": "26%"}, "refractive index": {"bar": "missed, with an error in a change of 4.1% among films, against a bar of 3.5% and 19% for predicting no change", "least_change_taken_as_resolved": "7%"}, "dielectric constant κ": {"bar": "missed, with an error in a change of 37% (45% among films), against a bar of 15% and 90% for predicting no change", "least_change_taken_as_resolved": "57%"}, "Tauc gap": {"bar": "missed, with an error in a change of 23%, against a bar of 9% and 39% for predicting no change", "least_change_taken_as_resolved": "26%"}, "mean bond length": {"bar": "missed, with an error in a change of 2.7% among films, against a bar of 2% and 22% for predicting no change", "least_change_taken_as_resolved": "4%"}, "mean coordination number": {"bar": "missed, with an error in a change of 13% (15% among films), against a bar of 10% and 69% for predicting no change", "least_change_taken_as_resolved": "17%"}}}, "atoms_in_the_cell": {"Ge": 7, "O": 68, "Ta": 20, "Te": 2}, "density_g_per_cm3": 6.342, "youngs_modulus_gpa": 84.22, "mean_coordination": 5.276, "mean_bond_length_angstrom": 1.919, "formation_energy_ev_per_atom": -2.626, "bulk_modulus_gpa": 63.169, "shear_modulus_gpa": 32.955, "failures": [], "structure_from_the_learned_potential": {"cubic_cell_side_angstrom": 11.353, "positions_angstrom": {"Ge": [[2.296, 10.747, 8.607], [3.555, 6.112, 8.12], [11.079, 9.462, 10.003], [9.387, 4.872, 10.004], [1.598, 6.404, 1.457], [5.047, 0.954, 5.491], [0.39, 0.238, 6.204]], "O": [[9.96, 8.321, 9.333], [0.972, 0.188, 0.443], [4.117, 6.168, 6.429], [1.017, 10.082, 5.609], [8.946, 10.794, 1.844], [1.286, 0.431, 7.676], [10.644, 11.0, 9.303], [9.763, 3.906, 2.616], [8.928, 3.492, 6.456], [3.535, 1.817, 5.176], [2.743, 5.217, 0.826], [1.758, 3.862, 9.718], [7.803, 4.027, 10.104], [3.371, 10.283, 0.686], [2.458, 7.728, 5.294], [10.834, 1.516, 1.955], [2.144, 3.057, 7.088], [1.841, 5.705, 7.763], [10.771, 9.521, 0.336], [5.263, 7.263, 4.643], [9.306, 6.309, 11.102], [4.027, 2.326, 11.155], [4.554, 5.794, 2.776], [3.535, 10.052, 7.661], [8.028, 6.126, 8.892], [6.122, 3.653, 8.276], [8.106, 8.812, 0.21], [10.97, 7.99, 4.7], [1.636, 7.775, 0.396], [7.133, 8.983, 8.904], [0.302, 10.003, 2.952], [2.934, 4.618, 4.723], [0.272, 4.108, 6.011], [4.093, 4.773, 9.215], [3.483, 0.969, 2.137], [6.652, 7.664, 2.13], [2.948, 9.589, 3.385], [1.695, 2.695, 0.673], [5.702, 8.77, 6.868], [5.581, 6.47, 8.239], [10.935, 2.472, 8.519], [2.047, 6.976, 3.074], [10.057, 0.376, 6.702], [5.238, 4.765, 11.308], [9.579, 5.536, 4.846], [10.076, 3.95, 0.118], [9.399, 6.86, 2.571], [1.489, 9.447, 9.6], [7.384, 5.157, 1.629], [8.758, 1.141, 10.237], [7.899, 1.82, 8.024], [3.197, 7.285, 9.389], [2.908, 0.487, 9.813], [4.37, 7.545, 0.657], [6.606, 6.756, 10.819], [0.184, 5.405, 1.561], [5.49, 0.235, 6.991], [6.257, 2.256, 5.406], [10.593, 5.024, 8.767], [7.917, 7.41, 5.802], [1.007, 3.373, 3.402], [6.64, 5.056, 6.015], [5.105, 11.226, 4.14], [0.728, 1.498, 5.083], [6.277, 0.058, 9.438], [4.596, 9.433, 9.854], [5.973, 10.282, 1.824], [8.379, 8.962, 3.652]], "Ta": [[2.681, 0.868, 0.303], [7.04, 3.395, 6.669], [4.211, 10.666, 2.538], [9.79, 1.095, 8.503], [3.285, 3.998, 10.871], [5.728, 6.24, 1.376], [2.047, 2.967, 5.233], [0.833, 4.173, 8.107], [5.449, 10.056, 8.258], [9.24, 5.34, 1.484], [6.103, 7.013, 6.303], [9.236, 7.421, 4.397], [7.616, 9.371, 1.925], [0.174, 3.252, 1.742], [8.154, 7.832, 9.891], [3.544, 6.363, 4.416], [10.831, 10.944, 1.61], [6.238, 5.247, 9.609], [1.343, 8.838, 4.271], [3.287, 8.465, 10.861]], "Te": [[7.014, 1.75, 9.794], [10.088, 3.74, 4.927]]}}, "structure_relaxed_by_dft": {"cubic_cell_side_angstrom": 11.272, "positions_angstrom": {"Ge": [[2.279, 10.69, 8.497], [3.529, 6.082, 8.059], [11.022, 9.357, 9.927], [9.317, 4.844, 9.9], [1.569, 6.399, 1.464], [5.003, 0.96, 5.443], [0.319, 0.233, 6.147]], "O": [[9.904, 8.219, 9.239], [0.954, 0.183, 0.383], [4.133, 6.079, 6.38], [0.981, 9.994, 5.603], [8.897, 10.737, 1.853], [1.231, 0.461, 7.612], [10.573, 10.895, 9.24], [9.667, 3.85, 2.557], [8.888, 3.435, 6.444], [3.474, 1.754, 5.08], [2.689, 5.21, 0.809], [1.743, 3.825, 9.611], [7.745, 3.98, 10.091], [3.362, 10.212, 0.668], [2.488, 7.681, 5.326], [10.762, 1.505, 1.916], [2.101, 3.002, 6.992], [1.829, 5.683, 7.652], [10.68, 9.417, 0.341], [5.285, 7.187, 4.61], [9.245, 6.266, 11.022], [4.036, 2.288, 11.079], [4.507, 5.732, 2.759], [3.508, 9.998, 7.526], [7.975, 6.031, 8.832], [6.038, 3.588, 8.268], [8.072, 8.752, 0.212], [10.93, 7.87, 4.701], [1.578, 7.769, 0.399], [7.078, 8.911, 8.827], [0.335, 9.902, 2.935], [2.912, 4.567, 4.681], [0.245, 4.104, 5.887], [4.058, 4.753, 9.179], [3.452, 0.962, 2.137], [6.583, 7.631, 2.154], [2.969, 9.502, 3.381], [1.708, 2.689, 0.614], [5.676, 8.752, 6.772], [5.543, 6.448, 8.209], [10.856, 2.471, 8.435], [2.034, 6.953, 3.082], [9.906, 0.36, 6.655], [5.197, 4.694, 11.259], [9.419, 5.455, 4.738], [10.079, 3.929, 0.084], [9.296, 6.917, 2.522], [1.503, 9.38, 9.518], [7.335, 5.135, 1.653], [8.727, 1.123, 10.225], [7.824, 1.828, 8.045], [3.149, 7.227, 9.338], [2.908, 0.506, 9.703], [4.321, 7.493, 0.666], [6.556, 6.71, 10.761], [0.144, 5.419, 1.604], [5.451, 0.328, 6.985], [6.206, 2.27, 5.339], [10.517, 5.017, 8.662], [7.922, 7.371, 5.853], [1.001, 3.353, 3.32], [6.643, 5.018, 6.045], [5.142, 11.121, 4.124], [0.642, 1.474, 4.997], [6.287, 0.033, 9.403], [4.536, 9.385, 9.75], [5.968, 10.257, 1.766], [8.308, 8.951, 3.709]], "Ta": [[2.682, 0.853, 0.286], [6.994, 3.331, 6.668], [4.217, 10.591, 2.529], [9.716, 1.081, 8.462], [3.234, 3.947, 10.812], [5.687, 6.193, 1.369], [1.993, 2.927, 5.121], [0.83, 4.139, 7.997], [5.412, 10.01, 8.177], [9.191, 5.353, 1.491], [6.095, 6.97, 6.29], [9.171, 7.388, 4.399], [7.581, 9.306, 1.941], [0.142, 3.237, 1.656], [8.096, 7.772, 9.829], [3.54, 6.31, 4.407], [10.777, 10.85, 1.593], [6.17, 5.173, 9.56], [1.364, 8.753, 4.269], [3.244, 8.431, 10.788]], "Te": [[6.971, 1.71, 9.829], [9.964, 3.679, 4.868]]}}, "run_times": ["melt and quench on the learned potential PET-MAD-S 1.6 (with VASP's single points, to correct its pressure), 6 runs (97 to 100 atoms): 7,537 to 9,080 s each on 4 vCPUs (AMD EPYC).", "r²SCAN+rVV10 relaxation in VASP, 6 runs (97 to 100 atoms): 1,041 to 3,980 s each on 16 vCPUs (AMD EPYC, Intel Xeon).", "r²SCAN response to a field in VASP, 4 runs (97 to 100 atoms): 2,014 to 2,919 s each on 16 vCPUs (AMD EPYC).", "r²SCAN+rVV10 force constants in VASP, 4 runs (97 to 100 atoms): 926 to 1,309 s each on 16 vCPUs (AMD EPYC, Intel Xeon).", "r²SCAN+rVV10 elastic constants in VASP, 6 runs (97 to 100 atoms): 1,563 to 3,265 s each on 16 vCPUs (AMD EPYC).", "HSE06 levels in VASP, 4 runs (97 to 100 atoms): 241 to 423 s each on 16 vCPUs (AMD EPYC, Intel Xeon).", "r²SCAN optical spectrum in VASP, 4 runs (97 to 100 atoms): 820 to 1,575 s each on 16 vCPUs (AMD EPYC, Intel Xeon).", "r²SCAN response to a field in VASP (again, by damped steps, as the Born charges had missed their sum rule) (100 atoms): 5,409 s on 16 vCPUs (AMD EPYC)."]}